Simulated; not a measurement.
{"formula": "AgPbBiF6", "space_group": "P-31c", "property": "effective masses", "method": {"name": "r²SCAN without spin–orbit coupling or phonons, as the bare bands' conductivity masses, averaged over each edge's carriers at 300 K", "program": "The DFT code and BoltzTraP2 26.3.1"}, "notes": ["A carrier's mass is the harmonic mean over directions.", "The distance to the next band is the least at one k-point, among the states within 0.1 eV of the edge.", "Spin–orbit coupling on its heavy atoms can change the masses markedly.", "Coordinates of k are in the reciprocal axes of the conventional cell.", "The remaining notes are on the crystal's structure and ground state.", "r²SCAN puts Cu's and Ag's filled d levels too high, so such a compound's gap is typically 1 to 2 eV too narrow, and can close.", "With spin–orbit coupling a gap in r²SCAN is usually too narrow, so it needn't be nearer the real one than the gap without."], "caution": "Some of these results are doubtful; see the notes after them.", "structure": {"cell": {"a": 6.127, "c": 10.254}, "sites": [["Ag", "2c", "1/3", "2/3", 0.25], ["Pb", "2b", 0, 0, 0], ["Bi", "2d", "2/3", "1/3", 0.25], ["F", "12i", 0.0241, 0.3481, 0.6321]], "relaxed_in": "r²SCAN", "starting_structure": "a calculated one from the Alexandria database"}, "values": {"electron_mass_mₑ": 1.1, "electron_masses_by_direction_mₑ": {"in the ab plane": 1.1, "along c": 1.1}, "electron_density_of_states_mass_mₑ": 2.9, "effective_density_of_conduction_states_at_300_K_per_cm3": 1.3e+20, "conduction_bottom_at": "M", "distance_to_the_next_conduction_band_eV": 0.1, "hole_mass_mₑ": 8.5, "hole_masses_by_direction_mₑ": {"in the ab plane": 9.7, "along c": 6.8}, "hole_density_of_states_mass_mₑ": 9.5, "effective_density_of_valence_states_at_300_K_per_cm3": 7.4e+20, "valence_top_at": "near k = (0.66, −0.33, 0.39)", "distance_to_the_next_valence_band_eV": 0.0}, "ground_state": {"method": "r²SCAN", "program": "dft", "energy_above_hull_meV_per_atom": 102, "magnetic_order": "none"}, "notes_on_the_results": {"notes": ["HSE06 puts the valence top at Γ, so the holes' masses may differ from these."], "on_the_method": {"known_error": "We have no test on bands as narrow as its holes', whose masses depend strongly on the functional, and whose real carriers often hop as small polarons."}}, "run_times": {"this_property": ["r²SCAN single point with band energies, 2 runs (18 atoms, 48 k-points): 11 s (bands at 1 k-point) and 30 s (bands at 28 k-points) on 4 vCPUs (Intel Xeon).", "r²SCAN single point with band energies, 4 runs (18 atoms, 48 k-points): from 13 s (bands at 166 k-points) to 44 s (bands at 320 k-points) on 16 vCPUs (Intel Xeon), summing to 2.1 min.", "BoltzTraP2, band interpolation and Boltzmann transport (18 atoms, 8 bands, 414 irreducible k-points): 4 s on 4 vCPUs (Intel Xeon).", "Together these used 37 vCPU-minutes."]}}